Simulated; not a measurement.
{"film": "amorphous In–Ga–Zn oxide (In:Ga:Zn = 3:1:1)", "defect": "one H in an oxygen vacancy", "method": "Plane-wave PAW DFT in VASP 6.6.1, with the potentials In_d, Ga_d_GW, Zn, O and H, at 450 eV, in a periodic amorphous cell of about 72 metal atoms, made self-consistent at the one k-point (¼, ¼, ¼). Each run begins with a rough one in PBEsol, which in a charged cell gives a BRMIX warning, as it starts from neutral atoms. Every run is a single point at a structure that r²SCAN relaxed in our DFT code, in a cell that a learned potential had quenched. A defect's structure is a minimum from a search about one site. It needn't be the lowest there, nor its charge the stable one. The cell has one defect for about 100 O, and a uniform background cancels any charge. Its O are matched to the perfect film's by the least movement, which also names any vacant site, and a distance from the defect is from the nearest of that site and its H. r²SCAN and LAK are meta-GGAs, and HSE06 is a screened hybrid. A shift is a core electron's binding energy, as XPS sees it, less its element's mean in the perfect cell. An initial-state shift has no hole, and is that of the depth of r²SCAN's 1s level, for the metals too. A shift with the hole comes from the cost in total energy of taking an electron from one atom's O 1s, In 3d, Ga 2p or Zn 2p shell and out of the cell, while the valence electrons relax, without spin, and the atoms and the other core electrons are held. That cost less the 1s level's depth is set against its mean over eight O, or two atoms of that metal, drawn at random from the perfect cell, and the difference is added to the initial-state shift. A defect's cell is aligned with the perfect one on the levels of the half of the atoms that lie furthest from the defect. The atoms described are any hydroxyl's O, the nearest metal to any H on metal and, where electrons are trapped, the nearby metal or pair of metals whose spheres gain most s electrons in r²SCAN. Beside an H, those must also match the metals that hold the electrons in our DFT code. If that leaves no O or no metal, the most changed one is added, which is that within 4 Å whose 1s level the defect moves most, up or down. In, Ga and Zn count as bonded to O within 2.65, 2.35 and 2.5 Å, and to H within 2.45, 2.2 and 2.25, and H to O within 1.3.", "film's_making": "The film is modelled by 8 cubic, periodic and stoichiometric cells of 168 atoms, with no surface and no hydrogen of their own. A learned potential cooled each from a melt, at 10 K/ps from 1,900 to 700 K, at no pressure. r²SCAN relaxed the cells to zero pressure, though a cube keeps a shear stress of about 1 GPa, and aged them: it put a vacancy (neutral, and +2) or a proton at each O, or a hydride beside each metal atom, relaxed, undid that and relaxed again, and kept any form that was over 0.04 eV lower with no O–O or metal–metal bond. A wider search can still find lower ones. A sputtered or ALD film isn't made so, and its structure may differ.", "known_errors": "An initial-state shift can have the wrong sign beside a defect: in our first 450 or so defects, r²SCAN's hole added 0.4 to 1.0 eV at a hydroxyl, and took 0.3 to 1.0 eV from a metal with trapped electrons, 0.2 ± 0.1 from a hydride's metal and 0.1 ± 0.2 from an O beside a vacancy. Beside a charged defect that was alone, with no free carriers, the shifts would be roughly 0.2 eV higher for each positive charge and lower for each negative one, which can be 100% of them, and that isn't added. The few drawn atoms leave the zero of the shifts with a hole unsure by about 0.04 eV, or 8% of a shift of 0.5 eV. In five defects' cells, a cutoff of 600 eV or four k-points moved r²SCAN's shifts by at most 0.01 eV, or 2% of their mean size. Between gases, such shifts were within about 5% of those of PySCF with all electrons, though each metal had only two or three gases. No larger cell was tried, and no second code has repeated a film.", "lab_check": "Against hydroxyls' measured O 1s shifts in eight crystalline hydroxides and oxyhydroxides, r²SCAN's were 14% (0.16 eV) off on average, mostly too small, which passes our bar of 25%. LAK's and HSE06's were 12% off. In amorphous InGaZnO₄, ZnGa₂O₄ and ZnAl₂O₄, seven separations of O 1s from a metal's line, less the same in that metal's own oxide, were 92% (0.23 eV) off in r²SCAN, which misses that bar, though the sources themselves scatter by 0.1 to 0.3 eV. The shifts of metal–metal bonds in GaSe and InSe had the right sign and were 33% too small, but are too few for a test. No shift at a vacancy or a hydride was checked.", "series": "XPS shifts: single H atoms in oxygen vacancies in amorphous In–Ga–Zn oxide (In:Ga:Zn = 3:1:1)", "cell": {"name": "cell 7, site 151, from a later search", "atoms_with_no_defect": "In42 Ga14 Zn14 O98", "side_Å": 12.91, "film's_density_g/cm³": 6.27}, "charge": "−1", "hydrogen_is": "H on metal", "metals_about_the_vacant_site_in_the_perfect_film": "In4", "atoms_within_4_Å_of_the_defect_or_described_below,_by_their_numbers_in_this_cell,_xyz_in_Å": "the vacant site: 1.96 -1.38 1.19; H 167: 0.00 0.00 0.00; In 7: -0.69 -1.49 0.60; In 5: 2.79 -1.30 -0.51; In 11: 1.91 -3.56 1.75; O 120: -0.37 2.03 -1.13; Zn 69: 1.63 1.42 -1.08; In 3: -1.80 0.54 -1.56; O 80: 1.47 -0.37 -1.96; In 26: 0.98 0.60 2.47; O 153: -0.75 -0.49 2.49; O 106: 2.98 0.23 3.07; O 146: -1.60 -1.61 -1.49; O 150: -0.02 -3.27 1.24; In 20: 4.39 -1.31 2.55; O 156: 3.41 -2.99 2.97; O 139: 2.13 1.64 0.87; Zn 58: -1.39 2.42 0.59; O 147: -2.79 1.05 0.38; O 73: -0.22 2.35 2.03; O 144: 5.13 -2.15 0.66; O 98: -2.75 -1.92 1.00; In 35: 0.10 -1.24 -3.29; O 142: 4.05 0.36 -1.14; O 145: 3.29 -3.06 -1.70; In 13: -2.79 0.05 2.38; O 110: -0.99 0.50 -3.57; O 143: 3.13 -5.05 0.83; In 31: 4.03 1.88 1.94", "about_this_form": ["A wider search in r²SCAN has since found a lower form at this site and charge.", "In r²SCAN this form's highest filled level lies over the conduction edge or within 0.3 eV of it, so in a larger cell the band may take its electrons.", "Its H is bonded as at charge +1, and metals nearby trap the two further electrons. Except in Ga-rich films with no In, such forms nearly always lie over their site's form at +1 in HSE06, even with the Fermi level at the conduction edge."], "atoms": [{"line": "O 1s of atom 80", "is": "the most changed O within 4 Å", "neighbours_(and_how_many_O_each_metal_has)": "Zn at 2.00 Å (4 O), In at 2.10 Å (6 O), In at 2.17 Å (3 O)", "from_the_defect_Å": 2.48, "in_the_perfect_film": "Zn at 2.16 Å (4 O), In at 2.20 Å (6 O), In at 2.26 Å (5 O), In at 2.27 Å (6 O)", "moved_from_there_Å": 0.74, "initial-state_shift_in_r²SCAN_eV": -0.6, "of_which_the_change_from_the_perfect_film_eV": -0.88, "shift_with_the_hole_eV": {"r²SCAN": -0.96, "LAK": -0.98, "HSE06": -1.02}}, {"line": "In 3d of atom 7", "is": "the nearest metal to an H on metal", "neighbours": "O at 2.01, 2.14, 2.15 and 2.28 Å; H at 1.75 Å; nearest metal Ga at 2.97 Å", "from_the_defect_Å": 1.75, "in_the_perfect_film": "O at 2.03, 2.05, 2.17, 2.27, 2.37 and 2.64 Å; nearest metal Ga at 3.18 Å", "moved_from_there_Å": 0.6, "initial-state_shift_in_r²SCAN_eV": -0.11, "of_which_the_change_from_the_perfect_film_eV": -0.26, "shift_with_the_hole_eV": {"r²SCAN": -0.28, "LAK": -0.33, "HSE06": -0.32}}, {"line": "In 3d of atom 5", "is": "a metal with a share of the trapped electrons", "neighbours": "O at 2.17, 2.18 and 2.19 Å; nearest metal Zn at 3.01 Å", "from_the_defect_Å": 1.89, "in_the_perfect_film": "O at 2.06, 2.09, 2.12, 2.23 and 2.26 Å; nearest metal Zn at 3.12 Å", "moved_from_there_Å": 0.35, "s_electrons_gained_in_r²SCAN": 0.18, "initial-state_shift_in_r²SCAN_eV": 0.05, "of_which_the_change_from_the_perfect_film_eV": -0.03, "shift_with_the_hole_eV": {"r²SCAN": -0.62, "LAK": -0.61, "HSE06": -0.69}}], "other_atoms_within_4_Å": {"columns": "the atom (and its neighbours), its distance from the defect in Å, its initial-state shift in r²SCAN, and the change in that from the perfect film, in eV", "rows": ["In 11 (4 O, was 5 O) 2.25 -0.04 0.40", "O 120 (In2Zn2) 2.36 -0.13 -0.16", "Zn 69 (4 O) 2.42 -0.36 -0.28", "In 3 (5 O and 1 H, was 5 O) 2.44 0.11 -0.04", "In 26 (5 O, was 6 O) 2.56 0.21 0.10", "O 153 (In3) 2.65 -0.47 -0.28", "O 106 (In4) 2.68 0.06 0.08", "O 146 (In3Ga) 2.71 0.26 -0.43", "O 150 (In2Ga) 2.73 0.00 0.27", "In 20 (5 O) 2.79 -0.41 0.02", "O 156 (In3) 2.80 -0.76 0.16", "O 139 (In3Zn) 2.82 -0.07 0.07", "Zn 58 (4 O) 2.85 0.26 -0.02", "O 147 (In3Zn) 3.01 0.20 0.05", "O 73 (In3Zn) 3.12 0.15 0.20", "O 144 (In3, was In4) 3.31 -0.35 -0.31", "O 98 (In2GaZn) 3.50 -0.21 0.51", "In 35 (6 O) 3.52 0.05 -0.34", "O 142 (InGaZn) 3.59 -0.21 -0.38", "O 145 (In4) 3.60 0.17 -0.11", "In 13 (6 O) 3.67 0.02 0.19", "O 110 (In4) 3.74 0.03 -0.12", "O 143 (In3Zn) 3.87 0.21 0.12", "In 31 (6 O) 3.94 -0.07 0.29"]}, "initial-state_shifts_in_r²SCAN_of_the_cell's_97_O": {"mean_change_from_the_perfect_film_of_the_16_within_4_Å_eV": -0.08, "greatest_eV": {"here": 0.76, "at_the_same_sites_in_the_perfect_film": 0.7}, "number_over_+0.8_eV": {"here": 0, "at_the_same_sites_in_the_perfect_film": 0}}, "rough_addition_to_the_shifts_beside_the_defect_if_it_were_alone,_with_no_background_or_free_carriers,_as_a_point_charge_in_the_film's_calculated_static_permittivity_eV": -0.19, "mean_seconds_for_one_hole_on_16_vCPUs,_with_the_last_two_starting_from_r²SCAN's_orbitals": {"the start in PBEsol": 212, "r²SCAN": 359, "LAK": 480, "HSE06": 2249}, "run_times": ["r²SCAN ground state, with core levels and field gradients, in VASP, 2 runs (168 atoms): 625 to 626 s each on 16 vCPUs (Intel Xeon).", "single points with a core hole in r²SCAN, then LAK, then HSE06, in VASP, 3 runs (168 atoms): 2,806 to 3,596 s each on 16 vCPUs (AMD EPYC, Intel Xeon).", "LAK ground state, with core levels and field gradients, in VASP (168 atoms): 799 s on 16 vCPUs (AMD EPYC).", "HSE06 ground state, with core levels and field gradients, in VASP (168 atoms): 3,031 s on 16 vCPUs (Intel Xeon)."]}